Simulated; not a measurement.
{"formula": "ZrCu4Al", "space_group": "P6/mmm", "property": "Bader charges", "method": {"name": "r²SCAN, with Bader's analysis of the density", "program": "our DFT code", "known_error": "In our tests on over 100 crystals, our DFT code's and VASP's mean charges of an element differed by 0.01 e in the median, and by about 0.3 e at most, in perchlorates, where our DFT code's match a calculation with all the electrons."}, "notes": ["A Bader charge is not an oxidation state: in a salt it's usually smaller, and in an alloy it also counts how the atoms share the space.", "Our own script averages the atoms' charges, and gives any maximum of the density on a bond between two like atoms of a non-metal or metalloid to those atoms.", "Electrons between the atoms, as in an electride, count as an atom's unless the density has a maximum there."], "values": {"mean_charges_e": {"Zr": 1.59, "Cu": -0.65, "Al": 1.01}, "mean_basin_volumes_Å3": {"Zr": 14.2, "Cu": 15.1, "Al": 10.3}}, "structure": {"cell": {"a": 4.13, "c": 5.751}, "sites": [["Zr", "1a", 0, 0, 0], ["Cu", "4h", "1/3", "2/3", 0.2768], ["Al", "1b", 0, 0, 0.5]], "relaxed_in": "r²SCAN", "starting_structure": "a calculated one from the Alexandria database"}, "ground_state": {"method": "r²SCAN", "program": "our DFT code", "energy_above_hull_meV_per_atom": 113, "magnetic_order": "none"}, "run_times": {"this_property": ["Our DFT code, r²SCAN single point with Bader charges (6 atoms, 1,296 k-points): 14 s on 4 vCPUs (Intel Xeon)."]}}